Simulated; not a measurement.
{"formula": "CuTa2S4", "space_group": "P3m1", "property": "relaxed structure and formation energy", "method": {"name": "r²SCAN+rVV10", "program": "dft", "known_error": "On layered crystals in our tests, it missed measured formation enthalpies by 0.08 eV per atom and volumes by 1.9% on average. Its competing phases and elements may have used any of our builds. Put on one zero, their energies agreed within 0.13 meV per atom in nine of ten, but about one magnetic run in fifty ended in another state."}, "notes": ["A learned potential took the relaxation's first steps, and DFT finished it. No distortion of lower symmetry was looked for, except any that an order of spins or orbitals brings, so the crystal may be unstable against one.", "The values with spin–orbit coupling rest on a further run, with no atom moved. All the others leave it out.", "The hull is built from a list of measured and predicted phases of these elements, in the same method. Most of those were relaxed by a learned potential and then loosely by DFT, which in a few left the potential's cell as it was.", "In our tests the cohesive energies of 22 transition metals missed by 0.4 eV per atom on average, and a compound carries its elements' errors in proportion.", "The states at the Fermi level are averaged over about 0.1 eV.", "A label such as Ta1 counts that element's sites, in the structure's order.", "The formation energy is relative to fcc Cu, bcc Ta and orthorhombic S₈.", "Our list of phases has no other structure of this formula, so none was compared."], "values": {"formation_energy_eV_per_atom": -1.068, "energy_above_hull_meV_per_atom": 30, "cohesive_energy_eV_per_atom": 5.8, "band_gap_eV": 0.0, "states_at_fermi_level_per_eV_per_atom": 0.31, "unenhanced_sommerfeld_coefficient_mJ_per_K2_per_mol_of_atoms": 0.74, "density_g_per_cm3": 7.47, "volume_Å3_per_atom": 17.59, "magnetic_order": "none", "formation_energy_with_spin_orbit_eV_per_atom": -1.063, "band_gap_with_spin_orbit_eV": 0.0, "states_at_fermi_level_with_spin_orbit_per_eV_per_atom": 0.3, "dimensions_of_bonding": 2, "is_polar": true, "nearest_neighbours_Å": {"Cu–S": 2.18, "Ta–S": 2.45}, "neighbours": {"Cu": "4 S (1 at 2.18 and 3 at 2.31 Å) and 1 Ta at 2.87 Å [CuS₄, with angles of 93 and 123°]", "Ta1": "6 S (3 at 2.46 and 3 at 2.51 Å), 1 Cu at 2.87 Å and 6 Ta at 3.35 Å [TaS₆ trigonal prism]", "Ta2": "6 S (3 at 2.45 and 3 at 2.48 Å) and 6 Ta at 3.35 Å [TaS₆ trigonal prism]", "S1 and S4": "3 Ta at 2.45 to 2.46 Å", "S2": "1 Cu at 2.18 Å and 3 Ta at 2.48 Å", "S3": "3 Cu at 2.31 Å and 3 Ta at 2.51 Å"}, "shortest_distances_of_other_pairs_Å": {"Cu–Cu": 3.35}, "lowest_mixture_of_other_formulas": [{"formula": "Cu2Ta3S6", "space_group": "Cmc2_1", "share_of_atoms": 0.524, "formation_energy_eV_per_atom": -1.06, "structure_is_from": "the Materials Project"}, {"formula": "CuTa3S6", "space_group": "Cmc2_1", "share_of_atoms": 0.476, "formation_energy_eV_per_atom": -1.14, "structure_is_from": "our own calculations"}], "energy_above_that_mixture_meV_per_atom": 30}, "structure": {"cell": {"a": 3.348, "c": 12.685}, "sites": [["Cu", "1a", 0, 0, 0], ["Ta", "1a", 0, 0, 0.226], ["Ta", "1b", "1/3", "2/3", 0.7053], ["S", "1a", 0, 0, 0.5863], ["S", "1a", 0, 0, 0.8282], ["S", "1b", "1/3", "2/3", 0.0997], ["S", "1b", "1/3", "2/3", 0.3457]], "relaxed_in": "r²SCAN+rVV10", "before_relaxation": {"source": "a calculated one, made by putting other elements into a structure from the Materials Project or the Crystallography Open Database and relaxing it with the learned potential PET-OMat", "space_group": "P3m1", "cell": {"a": 3.372, "c": 13.371}, "sites": [["Cu", "1a", 0, 0, 0], ["Ta", "1a", 0, 0, 0.2173], ["Ta", "1b", "1/3", "2/3", 0.7182], ["S", "1a", 0, 0, 0.6046], ["S", "1a", 0, 0, 0.8351], ["S", "1b", "1/3", "2/3", 0.0983], ["S", "1b", "1/3", "2/3", 0.3318]]}}, "notes_on_the_results": {"notes": ["Through its 4 S, Cu shares a face with 1 Ta, and corners with 6 Cu (Cu–S–Cu 93°) and 9 Ta. Through its 6 S, Ta1 shares a face with 1 Cu, edges with 6 Ta, and corners with 6 Cu. Through its 6 S, Ta2 shares edges with 6 Ta, and corners with 3 Cu.", "The strongest bonds, judged by their lengths, form layers, and the shortest contact between those is S–S at 3.61 Å.", "Weak moments appear on a coarse mesh of k-points, but not on the finest."]}, "run_times": {"relaxation_and_ground_state": ["r²SCAN+rVV10 single point, 7 runs (7 atoms): from 9 s (324 k-points, light settings) to 13 s (288 k-points, spin-polarised, light settings) on 4 vCPUs (AMD EPYC), summing to 83 s.", "r²SCAN+rVV10 single point, 3 runs (14 atoms, spin-polarised, light settings): from 11 s (144 k-points) to 19 s (162 k-points) on 16 vCPUs (AMD EPYC), summing to 47 s.", "r²SCAN+rVV10 relaxation, 3 runs (7 atoms, spin-polarised): from 15 s (363 k-points, 7 steps) to 32 s (900 k-points, 5 steps) on 16 vCPUs (AMD EPYC), summing to 78 s.", "r²SCAN+rVV10 single point with band energies (7 atoms, 432 k-points, bands at 192 k-points): 9 s on 16 vCPUs (AMD EPYC).", "r²SCAN+rVV10 single point with density of states (7 atoms, 225 k-points, 1,800-point k-mesh for the density of states): 9 s on 16 vCPUs (AMD EPYC).", "r²SCAN+rVV10+SOC single point with density of states (7 atoms, 225 k-points, 1,800-point k-mesh for the density of states): 17 s on 16 vCPUs (AMD EPYC).", "Together these used 48 vCPU-minutes."]}}